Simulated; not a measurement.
{"formula": "AgSbF6", "space_group": "Ia-3", "property": "point defect", "of": {"defect": "S on F's site"}, "method": {"name": "HSE06 supercell at one k-point, with the atoms held where r²SCAN left them after a search in PBEsol, and corrected for its size", "program": "VASP 6.6.1, with our DFT code for the band gap and the permittivities, and pydefect 0.10.1 for the correction"}, "notes": ["Each charge's spin was chosen at a k-point that splits degenerate levels, and in PBEsol unless another came close there, so a higher one may be the true one. Only the nearest neighbours are listed, so longer bonds may be left out.", "The remaining notes are on the crystal's structure and ground state.", "r²SCAN puts Cu's and Ag's filled d levels too high, so such a compound's gap is typically 1 to 2 eV too narrow, and can close.", "With spin–orbit coupling a gap in r²SCAN is usually too narrow, so it needn't be nearer the real one than the gap without."], "caution": "Some of these results are doubtful; see the notes after them.", "values": {"host_band_gap_eV": 3.73, "stable_charges": [1, 0, -1], "transition_levels": [{"charges": "+1/0", "above_valence_band_eV": 0.7, "below_conduction_band_eV": 3.03}, {"charges": "0/-1", "above_valence_band_eV": 2.18, "below_conduction_band_eV": 1.55}]}, "structure": {"cell": {"a": 9.72}, "sites": [["Ag", "8a", 0, 0, 0], ["Sb", "8b", 0.25, 0.25, 0.25], ["F", "48e", 0.1039, 0.1361, 0.3118]], "relaxed_in": "r²SCAN", "starting_structure": "a measured one from the Crystallography Open Database"}, "ground_state": {"method": "r²SCAN", "program": "our DFT code", "energy_above_hull_meV_per_atom": 0, "magnetic_order": "none"}, "notes_on_the_results": {"notes": ["Charges from +1 to −1 were calculated, in a supercell of 64 atoms whose images lie 9.7 Å apart. There, at one mean-value k-point, away from Γ, VASP relaxed ten defect structures with PBEsol, and then, with r²SCAN, the best at each charge that the defect held. A relaxation stops, often at its first step in the second functional, once it is predicted to gain under 4 meV more in the first or 8 meV in the second, and that gain is counted. One that runs out of steps may have up to 50 meV left. The size correction (after Kumagai and Oba) uses a static permittivity taken as 10.2. In our DFT code's perturbation theory with r²SCAN a polar vibration is too near zero in frequency to fix the permittivity, and that vibration is taken as real and very soft.", "VASP then ran HSE06 on three of the defect's structures and on the perfect cell, with the atoms held. Those are the states that were stable in r²SCAN or might become so, and the hybrid hasn't tested any other charge. The valence-band top is the perfect cell's highest level, moved by r²SCAN's step from its k-point to the true top, and the gap of 3.7 eV is HSE06's by our DFT code. These values leave out spin–orbit coupling, which narrows the ground state's gap by 0.15 eV.", "As the Fermi level rises through the gap, the defect's charge goes from +1 to 0, then −1. (+1/0) lies 0.70 eV above the valence-band top and 3.03 eV below the conduction-band bottom. (0/−1) lies 2.18 eV above the valence-band top and 1.55 eV below the conduction-band bottom.", "Counting from the valence-band top, the study from r²SCAN's energies, in the same gap, has (+1/0) at 1.11 eV; (0/−1) at 2.26 eV. Not all of that study's levels are settled.", "At a charge of −1, it has 1 Sb at 2.30 Å and 2 Ag at 2.35 to 2.50 Å, where F had 1 Sb at 1.90 Å and 1 Ag at 2.47 Å, and lies 0.7 Å off the site. At a charge of 0, with one unpaired electron and 74% of the atoms' spin on one S, it has 2 Ag at 2.36 to 2.48 Å, 1 Sb at 2.42 Å and 1 F at 2.72 Å, where F had 1 Sb at 1.90 Å, 1 Ag at 2.47 Å and 1 F at 2.91 Å, and lies 0.8 Å off the site. At a charge of +1, with two unpaired electrons and 53% of the atoms' spin on one S, it has 2 Ag at 2.39 to 2.49 Å, 1 Sb at 2.50 Å and 2 F at 2.70 to 2.84 Å, where F had 1 Sb at 1.90 Å, 1 Ag at 2.47 Å and 1 F at 2.90 Å, and lies 0.8 Å off the site.", "At a charge of +1 at least one starting structure didn't settle, or rearranged the whole cell, and is left out.", "HSE06 often makes so wide a gap too narrow, by a few tenths of an eV or, in the widest, by over 2 eV, so levels may lie further from one edge or both than is given, and one just inside the true gap may be missed.", "The remaining notes are on the crystal's structure and ground state.", "Learned potentials relaxed some other structures of this formula and put them higher, and DFT didn't calculate them, so one may still be lower.", "The ground state's band edges weren't searched for again with spin–orbit coupling, so its gap with that may be too wide."], "on_the_method": {"known_error": "Only two deep acceptors' levels were checked, which were 0.06 and 0.13 eV deeper than measured."}}, "run_times": {"this_property": ["Our DFT code, r²SCAN single point (32 atoms, 5×5×5 k-mesh): 13 s on 16 vCPUs (Intel Xeon).", "Our DFT code, HSE06 single point (32 atoms, 3×3×3 k-mesh): 46 s on 16 vCPUs (Intel Xeon).", "Our DFT code, r²SCAN single point with band energies (32 atoms, 4×4×4 k-mesh, bands at 4 k-points): 21 s on 4 vCPUs (Intel Xeon).", "Our DFT code, r²SCAN DFPT Γ-point phonons, permittivity and Born charges with their ground state (32 atoms, 32 k-points, further k-points of its own for the field's response): 2.2 min on 16 vCPUs (AMD EPYC).", "pydefect, finite-size charge corrections, 11 runs: 2 to 4 s each on 4 vCPUs, summing to 26 s.", "Its runs, timed or not, include those on the perfect crystal, and the semilocal search for the defect's structures."]}}